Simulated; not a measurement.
{"formula": "MgBeSe2", "space_group": "Cm", "property": "band gap under pressure", "method": {"name": "r²SCAN, from cells of slightly less and more volume with the shape and atoms relaxed, at 0 K", "program": "dft", "known_error": "In our tests of r²SCAN on nine mostly stiff crystals without moments, the gap's dE/d ln V was on average 1.0 eV from the measured one and its dE/dP 7 meV per GPa, though a soft crystal's error per GPa can be many times that."}, "notes": ["The remaining notes are on the crystal's structure and ground state.", "The gap in r²SCAN is typically 20 to 30% too narrow, by our tests."], "caution": "Some of these results are doubtful; see the notes after them.", "structure": {"cell": {"a": 12.912, "b": 3.875, "c": 6.926, "beta": 99.02}, "sites": [["Mg", "2a", 0, 0, 0], ["Mg", "2a", 0.241, 0, 0.7266], ["Be", "2a", 0.4894, 0, 0.4793], ["Be", "2a", 0.748, 0, 0.2476], ["Se", "2a", 0.2002, 0, 0.0782], ["Se", "2a", 0.4404, 0, 0.7742], ["Se", "2a", 0.6658, 0, 0.5121], ["Se", "2a", 0.9247, 0, 0.323]], "relaxed_in": "r²SCAN", "starting_structure": "a calculated one from the Alexandria database"}, "values": {"gap_slope_with_pressure_meV_per_GPa": null, "gap_slope_with_log_volume_eV": null, "least_direct_gap_slope_with_log_volume_eV": null, "hydrostatic_bulk_modulus_GPa": 61.8}, "ground_state": {"method": "r²SCAN", "program": "dft", "energy_above_hull_meV_per_atom": 60, "band_gap_eV": 3.33, "magnetic_order": "none"}, "notes_on_the_results": {"notes": ["With 2% less and more volume (steps of 0.02 in ln V), and the shape and atoms relaxed, the pressure changes by +1.28 and −1.19 GPa, which is a bulk modulus of 61.8 GPa. Each 1% of volume changes a by 0.34%, b by 0.39% and c by 0.27%, and the angles too.", "The r²SCAN gap changes by −45 meV when squeezed and by +30 meV when stretched. Those make no single slope. The squeezed side alone gives a dE/d ln V of 2.25 eV and the stretched side 1.48, and neither counts as a result.", "The least direct gap changes by −28 meV when squeezed and by −38 meV when stretched. Those make no single slope. The squeezed side alone gives a dE/d ln V of 1.40 eV and the stretched side −1.89, and neither counts as a result."]}, "run_times": {"this_property": ["r²SCAN relaxation in a fixed cell, 7 runs (8 atoms, 240 k-points): from 9 s (1 step) to 21 s (4 steps) on 16 vCPUs (AMD EPYC), summing to 1.8 min.", "r²SCAN single point with band energies, 3 runs (8 atoms, 60 k-points, bands at 64 k-points): 12 to 13 s each on 4 vCPUs (AMD EPYC), summing to 38 s.", "Together these used 31 vCPU-minutes."]}}